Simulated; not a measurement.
{"material": "ZrO2 with Y on 6.25% of the cation sites and compensating vacancies on 1.56% of the O sites, with the dopants filling adjacent cation planes in turn, normal to the polar phase's b axis, stress-free", "series": ["ZrO2 with 2 Y on cation sites and 1 anion vacancy, in a cell of 32 formula units, stress-free: the dopants' arrangement changes", "ZrO2 with 2 X on cation sites and 1 anion vacancy, in a cell of 32 formula units, with the dopants filling adjacent cation planes in turn, normal to the polar phase's b axis, stress-free: the element X changes", "ZrO2 with 2n Y on cation sites and n anion vacancies, in a cell of 32 formula units, with the dopants filling adjacent cation planes in turn, normal to the polar phase's b axis, stress-free: the number n changes"], "method": "Plane-wave PAW DFT in our DFT code, with static nuclei, in a neutral periodic cell of 32 formula units, Zr30Y2O63. Structures were searched with the learned potential PET-MAD, which also proposed the steps, and relaxed on r²SCAN+rVV10's forces at the k-point (¼, ¼, ¼). Values in r²SCAN, PBEsol and LDA are each relaxed again in that functional, on its own lattice, and HSE06's are single points on the r²SCAN+rVV10 structures. Energies, gaps and charges are taken on four k-points that include Γ, after a search for lower electronic states, which also tries spin in the main method, and in the others if the gap is narrow. A gap is between the last filled and the first empty level there, a defect's included. The smooth cutoff is centred at 570 eV, or 510 eV in HSE06. The cell's edges are free and its angles held, but for the monoclinic phase's own. The polar phase's long axis is a, its polar and spacer layers alternate along b, and its polar axis is c. Space groups are those of the pure oxides. Each phase was tested for a plateau by relaxing its atoms further, towards 0.001 eV/Å, and then its cell if they moved, and any fall of over 0.5 meV per formula unit was kept. Coordinations are Hoppe's effective ones, with their weighted bond lengths. PET-MAD tried each compensating vacancy or guest anion on each site in turn, separately in each stress-free phase. The search for the tetragonal phase leans against forms in which Hf and Zr lose their eighth bond, and of two searches for a sevenfold phase, one that keeps it whole is preferred to one that half collapses. Two cells' levels are lined up by the mean electrostatic potential at their O atoms. There is no vibrational, surface or interface energy.", "known_errors": ["The checks against measurements give mean differences, for r²SCAN+rVV10 unless another method is named. Our marks were set beforehand. A value's is in brackets, and changes between compositions or stresses have to be within 50% of their size, with 80% going the right way.", "The polar phase's lattice constants, against measured ones of HfO2 with Ce, Y or Zr and of ZrO2: 0.6% off on 16 values (mark 1%). This met our marks.", "The HSE06 gap, against a film of Hf0.5Zr0.5O2: 6% too high on 1 value (mark 10%). This met our marks.", "The tetragonal phase's energy over the monoclinic's at 0 K, against the heats of that change in hot HfO2 and ZrO2: 28% too high on 2 values (mark 30%); the change is 98% off. This missed our marks.", "Whether the dopants with which one lab found a high remanent polarisation (Y, La, Sr, Ba, Nd, Sm and Er) favour polar over monoclinic HfO2, at 6.25%, more than those with a low one (Al, Ga, In, Mg, Co and Ni): 42 of 42 pairs go the right way. This met our marks. The order within either group wasn't tested.", "Which way HfO2's phases move with more Y, Sr, Ba, Mg or Ce, against experiment: 5 of 6 go the right way. This met our marks. The wrong one is Mg's.", "Other dopants weren't checked, nor the effects of vacancies or strain.", "VASP's r²SCAN+rVV10 differs by 6% on 23 energies (of 36 meV per formula unit on average).", "In undoped crystals, on 33 energies (of 47 meV per formula unit on average), the differences from the RPA are 6% for r²SCAN+rVV10, 33% for r²SCAN, 13% for PBEsol, 35% for LDA and 50% for HSE06.", "A doped cell's stress-free phases are searched twice, the second time harder. So a lower form may remain.", "Another quasi-random arrangement of the dopants changed 84 energies between phases by 24% on average, and 28 meV per formula unit at most."], "energy_over_the_polar_phase_meV_per_formula_unit": {"monoclinic (P2₁/c)": {"r²SCAN+rVV10": -27.5, "r²SCAN": -43.2, "PBEsol": -45.4, "LDA": -32.3, "HSE06": -55.5, "methods_agree_on_the_sign": "yes"}, "antipolar orthorhombic (Pbca)": {"r²SCAN+rVV10": -10.9, "r²SCAN": -7.3, "PBEsol": -8.5, "LDA": -10.3, "HSE06": -4.9, "methods_agree_on_the_sign": "yes"}, "tetragonal (P4₂/nmc)": {"r²SCAN+rVV10": 3.7, "r²SCAN": 9.9, "PBEsol": 3.3, "LDA": -16.4, "HSE06": 10.7, "methods_agree_on_the_sign": "no"}}, "lowest_of_these": {"r²SCAN+rVV10": "monoclinic", "r²SCAN": "monoclinic", "PBEsol": "monoclinic", "LDA": "monoclinic", "HSE06": "monoclinic"}, "changes": {"from": "ZrO2 with Y on 6.25% of the cation sites and compensating vacancies on 1.56% of the O sites, stress-free", "the polar phase's own energy, in meV per formula unit": {"r²SCAN+rVV10": 2.7, "r²SCAN": 2.7, "PBEsol": 2.9, "LDA": 3.0, "HSE06": 3.0, "methods_agree_on_the_sign": "yes"}, "the monoclinic (P2₁/c) phase's energy over the polar phase's, in meV per formula unit": {"r²SCAN+rVV10": -2.2, "r²SCAN": -0.9, "PBEsol": -1.6, "LDA": -3.1, "HSE06": 1.4, "methods_agree_on_the_sign": "too close to tell"}, "the antipolar orthorhombic (Pbca) phase's energy over the polar phase's, in meV per formula unit": {"r²SCAN+rVV10": -2.2, "r²SCAN": -2.1, "PBEsol": -2.0, "LDA": -2.0, "HSE06": -2.2, "methods_agree_on_the_sign": "too close to tell"}, "the tetragonal (P4₂/nmc) phase's energy over the polar phase's, in meV per formula unit": {"r²SCAN+rVV10": 6.5, "r²SCAN": 6.0, "PBEsol": 5.7, "LDA": 6.5, "HSE06": 6.3, "methods_agree_on_the_sign": "yes"}, "the polar phase's gap, in eV": {"r²SCAN+rVV10": 0.05, "r²SCAN": 0.05, "PBEsol": 0.03, "LDA": 0.03, "HSE06": 0.05, "methods_agree_on_the_sign": "too close to tell"}, "the polar phase's last filled and first empty levels, in eV": {"HSE06": [-0.01, 0.04]}}, "phases": {"polar orthorhombic (Pca2₁)": {"search": "PET-MAD relaxed 91 starts, of which 91 kept this phase, and r²SCAN+rVV10 refined 12.", "r²SCAN+rVV10": {"a_b_c_A": [5.283, 5.076, 5.108], "volume_per_cation_site_A3": 34.25, "by_element": {"Y": {"coordination": 6.4, "bond_A": 2.263, "bader_charge_e": 2.24}, "Zr": {"coordination": 6.6, "bond_A": 2.143, "bader_charge_e": 2.69}, "O": {"coordination": 3.4, "bond_A": 2.147, "bader_charge_e": -1.35}}, "mean_anion_shifts_from_fluorite_A": {"tetragonal_along_a": 0.347, "polar_along_c": 0.27, "antipolar_along_c": 0.266}, "rms_shift_from_the_pure_phase_A": 0.1}, "r²SCAN": {"a_b_c_A": [5.298, 5.088, 5.123]}, "PBEsol": {"a_b_c_A": [5.267, 5.066, 5.096]}, "LDA": {"a_b_c_A": [5.223, 5.031, 5.056]}, "gap_eV": {"r²SCAN+rVV10": 3.78, "r²SCAN": 3.86, "PBEsol": 3.37, "LDA": 3.34, "HSE06": 4.88}, "lowest_sites_found": [{"what": "anion vacancy", "bonded_sites": ["Y", "Zr", "Zr"], "nearest_dopant_A": 2.0}]}, "monoclinic (P2₁/c)": {"search": "PET-MAD relaxed 91 starts, of which 91 kept this phase, and r²SCAN+rVV10 refined 10.", "r²SCAN+rVV10": {"a_b_c_A": [5.311, 5.151, 5.24], "angles_deg": [90.0, 90.0, 99.1], "volume_per_cation_site_A3": 35.38, "by_element": {"Y": {"coordination": 6.4, "bond_A": 2.245, "bader_charge_e": 2.23}, "Zr": {"coordination": 6.6, "bond_A": 2.14, "bader_charge_e": 2.68}, "O": {"coordination": 3.4, "bond_A": 2.146, "bader_charge_e": -1.35}}}, "r²SCAN": {"a_b_c_A": [5.345, 5.174, 5.237], "angles_deg": [90.0, 90.0, 99.3]}, "PBEsol": {"a_b_c_A": [5.312, 5.149, 5.22], "angles_deg": [90.0, 90.0, 99.5]}, "LDA": {"a_b_c_A": [5.259, 5.108, 5.189], "angles_deg": [90.0, 90.0, 99.5]}, "gap_eV": {"r²SCAN+rVV10": 3.95, "r²SCAN": 4.03, "PBEsol": 3.54, "LDA": 3.47, "HSE06": 5.03}, "last_filled_and_first_empty_levels'_shifts_from_the_polar_phase_eV": {"HSE06": [-0.02, 0.13]}, "lowest_sites_found": [{"what": "anion vacancy", "bonded_sites": ["Y", "Zr", "Zr"], "nearest_dopant_A": 2.1}]}, "antipolar orthorhombic (Pbca)": {"search": "PET-MAD relaxed 91 starts, of which 91 kept this phase, and r²SCAN+rVV10 refined 12.", "r²SCAN+rVV10": {"a_b_c_A": [5.273, 5.049, 5.11], "volume_per_cation_site_A3": 34.01, "by_element": {"Y": {"coordination": 6.4, "bond_A": 2.262, "bader_charge_e": 2.24}, "Zr": {"coordination": 6.7, "bond_A": 2.147, "bader_charge_e": 2.69}, "O": {"coordination": 3.4, "bond_A": 2.149, "bader_charge_e": -1.35}}}, "r²SCAN": {"a_b_c_A": [5.282, 5.063, 5.125]}, "PBEsol": {"a_b_c_A": [5.259, 5.039, 5.098]}, "LDA": {"a_b_c_A": [5.221, 5.003, 5.056]}, "gap_eV": {"r²SCAN+rVV10": 3.94, "r²SCAN": 4.03, "PBEsol": 3.51, "LDA": 3.45, "HSE06": 5.04}, "last_filled_and_first_empty_levels'_shifts_from_the_polar_phase_eV": {"HSE06": [-0.13, 0.03]}, "lowest_sites_found": [{"what": "anion vacancy", "bonded_sites": ["Y", "Zr", "Zr"], "nearest_dopant_A": 2.0}]}, "tetragonal (P4₂/nmc)": {"search": "PET-MAD relaxed 91 starts, of which 91 kept this phase, and r²SCAN+rVV10 refined 9.", "r²SCAN+rVV10": {"a_b_c_A": [5.184, 5.1, 5.102], "volume_per_cation_site_A3": 33.72, "by_element": {"Y": {"coordination": 7.8, "bond_A": 2.301, "bader_charge_e": 2.26}, "Zr": {"coordination": 6.7, "bond_A": 2.157, "bader_charge_e": 2.69}, "O": {"coordination": 3.4, "bond_A": 2.165, "bader_charge_e": -1.35}}, "rms_shift_from_the_pure_phase_A": 0.12, "share_of_Hf_and_Zr_with_eight_bonds_of_those_that_vacancies_allow": 0.99}, "r²SCAN": {"a_b_c_A": [5.209, 5.111, 5.113]}, "PBEsol": {"a_b_c_A": [5.163, 5.087, 5.089]}, "LDA": {"a_b_c_A": [5.1, 5.048, 5.05]}, "gap_eV": {"r²SCAN+rVV10": 4.43, "r²SCAN": 4.46, "PBEsol": 3.88, "LDA": 3.83, "HSE06": 5.55}, "last_filled_and_first_empty_levels'_shifts_from_the_polar_phase_eV": {"HSE06": [-0.07, 0.6]}, "lowest_sites_found": [{"what": "anion vacancy", "bonded_sites": ["Zr", "Zr", "Zr", "Zr"], "nearest_dopant_A": 4.0}]}, "non-polar orthorhombic (Pbcn)": {"search": "PET-MAD relaxed 155 starts, of which 18 kept this phase, and r²SCAN+rVV10 refined 2.", "not_found": "In r²SCAN+rVV10 it relaxed to a structure nearer to the tetragonal phase. It ended 0.11 Å rms from the pure tetragonal phase, with 0 atoms over 0.7 Å from its sites, and 6% of the way to the antipolar phase. That end lies at +4.1 meV per formula unit from the polar phase."}}, "r²SCAN+rVV10_structure_of_the_polar_phase": {"cell_A": [[10.565, 0.0, 0.0], [0.0, 10.153, 0.0], [0.0, 0.0, 10.217]], "fractional_positions": {"Y": "0.0116 0.0059 0.0027; 0.0154 0.0114 0.5068", "Zr": "0.9853 0.2438 0.2501; 0.9872 0.2428 0.7529; 0.0171 0.5058 0.9958; 0.0167 0.5116 0.5028; 0.9894 0.7318 0.2337; 0.9855 0.7394 0.7504; 0.2341 0.0101 0.2527; 0.2354 0.0086 0.7526; 0.2643 0.2389 0.9996; 0.2646 0.2413 0.4990; 0.2354 0.5075 0.2507; 0.2365 0.5085 0.7498; 0.2692 0.7428 0.9982; 0.2684 0.7441 0.5014; 0.5165 0.0095 0.9984; 0.5180 0.0104 0.4984; 0.4839 0.2411 0.2479; 0.4843 0.2411 0.7505; 0.5151 0.5075 0.0016; 0.5106 0.5049 0.5005; 0.4844 0.7436 0.2487; 0.4852 0.7422 0.7514; 0.7366 0.0121 0.2448; 0.7389 0.0123 0.7466; 0.7652 0.2428 0.0009; 0.7664 0.2445 0.5001; 0.7337 0.5106 0.2524; 0.7343 0.5040 0.7521; 0.7642 0.7406 0.9971; 0.7464 0.7385 0.5094", "O": "0.1366 0.1461 0.1292; 0.1212 0.1541 0.3749; 0.1365 0.1456 0.6274; 0.1227 0.1500 0.8731; 0.0674 0.4129 0.1796; 0.1847 0.4144 0.4325; 0.0665 0.4129 0.6798; 0.1848 0.4101 0.9300; 0.1348 0.6450 0.1220; 0.1102 0.6482 0.3746; 0.1367 0.6448 0.6241; 0.1174 0.6422 0.8736; 0.0632 0.9103 0.2068; 0.1870 0.9067 0.4327; 0.0753 0.9052 0.6923; 0.1915 0.9072 0.9319; 0.3848 0.1067 0.1250; 0.3676 0.1057 0.3757; 0.3877 0.1058 0.6245; 0.3689 0.1052 0.8762; 0.3180 0.3427 0.1805; 0.4330 0.3400 0.4275; 0.3173 0.3409 0.6794; 0.4334 0.3405 0.9304; 0.3852 0.6064 0.1264; 0.3626 0.6087 0.3759; 0.3857 0.6061 0.6269; 0.3676 0.6059 0.8753; 0.3177 0.8419 0.1792; 0.4391 0.8421 0.4284; 0.3247 0.8427 0.6793; 0.4378 0.8399 0.9288; 0.6317 0.1460 0.1230; 0.6160 0.1442 0.3741; 0.6357 0.1427 0.6240; 0.6159 0.1424 0.8729; 0.5685 0.4108 0.1818; 0.6851 0.4151 0.4321; 0.5665 0.4059 0.6779; 0.6815 0.4084 0.9292; 0.6353 0.6446 0.1289; 0.6083 0.6418 0.3786; 0.6307 0.6391 0.6308; 0.6158 0.6429 0.8781; 0.5702 0.9094 0.1760; 0.6966 0.9082 0.4209; 0.5802 0.8999 0.6678; 0.6841 0.9081 0.9217; 0.8783 0.1159 0.1297; 0.8639 0.1119 0.3749; 0.8816 0.1185 0.6300; 0.8616 0.1122 0.8735; 0.8163 0.3475 0.1792; 0.9302 0.3524 0.4244; 0.8190 0.3460 0.6774; 0.9340 0.3401 0.9307; 0.8830 0.6028 0.1210; 0.8640 0.6437 0.3747; 0.8802 0.6094 0.6227; 0.8654 0.6000 0.8730; 0.8246 0.8461 0.1719; 0.8361 0.8564 0.6487; 0.9263 0.8298 0.9193"}}, "run_times": ["one phase's search with PET-MAD, and its r²SCAN+rVV10 relaxations in our DFT code, 10 runs (95 atoms): 437 to 1,522 s each on 8 vCPUs (AMD EPYC, Intel Xeon).", "tighter r²SCAN+rVV10 relaxations of the phases in our DFT code, 4 runs (95 atoms): 84 to 283 s each on 8 vCPUs (Intel Xeon).", "r²SCAN+rVV10 single points in our DFT code, with a search for lower electronic states and Bader charges (95 atoms): 1,745 s on 8 vCPUs (Intel Xeon).", "the phases, bands and saddle relaxed again in r²SCAN, in our DFT code, with steps from PET-MAD (95 atoms): 2,780 s on 8 vCPUs (Intel Xeon).", "tighter r²SCAN relaxations of the phases in our DFT code (95 atoms): 157 s on 8 vCPUs (AMD EPYC).", "r²SCAN single points in our DFT code, with a search for lower electronic states (95 atoms): 790 s on 8 vCPUs (Intel Xeon).", "the phases, bands and saddle relaxed again in PBEsol, in our DFT code, with steps from PET-MAD (95 atoms): 1,849 s on 8 vCPUs (Intel Xeon).", "tighter PBEsol relaxations of the phases in our DFT code (95 atoms): 119 s on 8 vCPUs (AMD EPYC).", "PBEsol single points in our DFT code, with a search for lower electronic states (95 atoms): 213 s on 8 vCPUs (Intel Xeon).", "the phases, bands and saddle relaxed again in LDA, in our DFT code, with steps from PET-MAD (95 atoms): 2,293 s on 8 vCPUs (Intel Xeon).", "tighter LDA relaxations of the phases in our DFT code (95 atoms): 173 s on 8 vCPUs (Intel Xeon).", "LDA single points in our DFT code, with a search for lower electronic states (95 atoms): 99 s on 8 vCPUs (AMD EPYC).", "HSE06 single points in our DFT code, with a search for lower electronic states (95 atoms): 2,075 s on 16 vCPUs (Intel Xeon)."]}